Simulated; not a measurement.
{"formula": "ScHfZn4", "space_group": "F-43m", "property": "relaxed structure and formation energy", "method": {"name": "r²SCAN", "program": "dft", "known_error": "On alloys and other crystals with few anions or none in our tests, it missed measured formation enthalpies by 0.05 eV per atom and volumes by 1.5% on average. Its competing phases and elements may have used any of our builds. Put on one zero, their energies agreed within 0.13 meV per atom in nine of ten, but about one magnetic run in fifty ended in another state."}, "notes": ["A learned potential took the relaxation's first steps, and DFT finished it. No distortion of lower symmetry was looked for, except any that an order of spins or orbitals brings, so the crystal may be unstable against one.", "The values with spin–orbit coupling rest on a further run, with no atom moved and the spins started along c. All the others leave it out.", "The hull is built from a list of measured and predicted phases of these elements, in the same method. Most of those were relaxed by a learned potential and then loosely by DFT, which in a few left the potential's cell as it was.", "In our tests the cohesive energies of 22 transition metals missed by 0.4 eV per atom on average, and a compound carries its elements' errors in proportion.", "The states at the Fermi level are averaged over about 0.1 eV.", "The formation energy is relative to hcp Sc (ferromagnetic in r²SCAN, unlike the real metal; the moments lower that metal by about 40 meV per Sc atom), hcp Hf and hcp Zn.", "Our list of phases has no other structure of this formula, so none was compared.", "r²SCAN can give a metal moments that are too large, or that the real one lacks, and can choose the wrong order."], "structure": {"cell": {"a": 7.318}, "sites": [["Sc", "4a", 0, 0, 0], ["Hf", "4c", 0.25, 0.25, 0.25], ["Zn", "16e", 0.6247, 0.6247, 0.6247]], "relaxed_in": "r²SCAN", "before_relaxation": {"source": "a calculated one from the Alexandria database", "space_group": "F-43m", "cell": {"a": 7.382}, "sites": [["Sc", "4a", 0, 0, 0], ["Hf", "4c", 0.25, 0.25, 0.25], ["Zn", "16e", 0.6247, 0.6247, 0.6247]]}}, "values": {"formation_energy_eV_per_atom": -0.307, "energy_above_hull_meV_per_atom": 41, "cohesive_energy_eV_per_atom": 3.02, "band_gap_eV": 0.0, "states_at_fermi_level_per_eV_per_atom": 0.5, "unenhanced_sommerfeld_coefficient_mJ_per_K2_per_mol_of_atoms": 1.18, "density_g_per_cm3": 8.22, "volume_Å3_per_atom": 16.33, "magnetic_order": "ferromagnetic", "kind_of_order_is_decided_in_this_method": true, "net_moment_μB_per_formula_unit": 1.78, "formation_energy_with_spin_orbit_eV_per_atom": -0.307, "band_gap_with_spin_orbit_eV": 0.0, "states_at_fermi_level_with_spin_orbit_per_eV_per_atom": 0.51, "dimensions_of_bonding": 3, "is_polar": false, "nearest_neighbours_Å": {"Zn–Zn": 2.58, "Hf–Zn": 3.03, "Sc–Zn": 3.03}, "neighbours": {"Sc": "12 Zn at 3.03 Å and 4 Hf at 3.17 Å", "Hf": "12 Zn at 3.03 Å and 4 Sc at 3.17 Å", "Zn": "6 Zn (3 at 2.58 and 3 at 2.59 Å), 3 Hf at 3.03 Å and 3 Sc at 3.03 Å [icosahedron]"}, "lowest_mixture_of_other_formulas": [{"formula": "HfZn2", "space_group": "Fd-3m", "share_of_atoms": 0.5, "formation_energy_eV_per_atom": -0.288, "structure_is_from": "the Materials Project"}, {"formula": "ScZn2", "space_group": "P6/mmm", "share_of_atoms": 0.5, "formation_energy_eV_per_atom": -0.407, "structure_is_by_analogy": true}], "energy_above_that_mixture_meV_per_atom": 41}, "run_times": {"relaxation_and_ground_state": ["The learned potential PET-MAD, first guess at the structure, which DFT may not use (6 atoms): 10 s on 4 vCPUs (Intel Xeon).", "r²SCAN single point, 8 runs: from 6 s (6 atoms, 432 k-points, light settings) to 93 s (12 atoms, 256 k-points, spin-polarised, light settings) on 4 vCPUs (Intel Xeon), summing to 3.2 min.", "r²SCAN single point, 5 runs (spin-polarised): from 15 s (12 atoms, 216 k-points, light settings) to 47 s (24 atoms, 108 k-points, light settings) on 16 vCPUs (Intel Xeon), summing to 2.4 min.", "r²SCAN relaxation (6 atoms, 7×7×7 k-mesh, spin-polarised, 4 steps): 18 s on 4 vCPUs (Intel Xeon).", "r²SCAN single point with band energies (6 atoms, 1,024 k-points, bands at 96 k-points, spin-polarised): 51 s on 4 vCPUs (Intel Xeon).", "r²SCAN single point with density of states (6 atoms, 6×6×6 k-mesh, 12×12×12 k-mesh for the density of states, spin-polarised): 38 s on 4 vCPUs (Intel Xeon).", "r²SCAN+SOC single point with density of states (6 atoms, 6×6×6 k-mesh, 12×12×12 k-mesh for the density of states): 32 s on 16 vCPUs (Intel Xeon).", "Together these used 67 vCPU-minutes."]}}